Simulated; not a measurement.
{"material": "amorphous Sb₃₉Te₆₁", "family": "selector and phase-change alloys", "design": {"base": "Sb", "second": "Te", "second_percent": 61, "third": null, "third_percent": 0, "fourth": null, "fourth_percent": 0}, "nominal_atomic_percent": {"Sb": 39.0, "Te": 61.0}, "method": "One cell of this glass, which learned potentials quenched from the melt and DFT then relaxed. One cell's values scatter about the glass's. The melts were cooled under a load, which was chosen to bring six trial glasses near their measured densities. So fast a quench leaves more disorder than a real glass has, and the composition may really crystallise or unmix. VASP then calculated the cells in r²SCAN+rVV10 at one k-point, without spin. A cell counts as relaxed if no force is over 0.15 eV/Å. A learned potential proposes how the ions follow a strain or a field, and directions in which it slides are pinned. That can leave one cell's modulus a fifth too high. The moduli are Voigt's averages, an upper bound. Neighbours are counted within 0.4 Å of the sum of their covalent radii but not across four-membered rings, and their means are over the atoms. The mean bond length averages each kind of bond's median. The formation energy is from the elements' crystals and molecules, whose runs had their own cutoff and k-meshes, with no correction. The electrons' responses are plain r²SCAN's. The spectrum is of independent electrons on a finer mesh, with the empty bands raised by HSE06's shift. Tauc's line is fitted where α is 100,000 to 400,000 per cm. The index is at 1550 nm, from that spectrum alone. The index leaves out the defects' absorption, below the Tauc gap or under 0.25 eV in r²SCAN. A nearly gapless cell's index can be a fifth from the others'.", "check_against_measurements": {"summary": "Against measurements on chalcogenide films and glasses, this method's mean error, and its root-mean-square error in a change, were: density 3% low and 4% (32 cases, and 1 with no value); Young's modulus 14% low and 20% (32 cases); index 7% high and 11% (18 cases); dielectric constant κ 4% high and 24% (8 cases, and 2 with no value); Tauc gap 22% low and 29% (27 cases). Over amorphous materials of all sorts, they were 1% high and 2% for 50 bond lengths, and 1% high and 13% for 53 coordination numbers. Between like materials the Tauc gap did no better than predicting no change. There were too few cases to judge dielectric constant κ. No formation energy or thermal conductivity was compared.", "properties": {"density": {"bar": "met", "least_change_taken_as_resolved": "10%"}, "Young's modulus": {"bar": "missed, with an error in a change of 20%, against a bar of 13% and 44% for predicting no change", "least_change_taken_as_resolved": "22%"}, "refractive index": {"bar": "missed, with an error in a change of 11%, against a bar of 3.5% and 22% for predicting no change", "least_change_taken_as_resolved": "13%"}, "mean bond length": {"bar": "missed, with an error in a change of 2.7% among films, against a bar of 2% and 22% for predicting no change", "least_change_taken_as_resolved": "4%"}, "mean coordination number": {"bar": "missed, with an error in a change of 13% (15% among films), against a bar of 10% and 69% for predicting no change", "least_change_taken_as_resolved": "17%"}}, "failed": {"Tauc gap, between like materials": "an error in a change of 29%, against a bar of 9% and 24% for predicting no change"}}, "atoms_in_the_cell": {"Sb": 38, "Te": 60}, "density_g_per_cm3": 5.868, "youngs_modulus_gpa": 21.627, "mean_coordination": 2.633, "mean_bond_length_angstrom": 2.892, "formation_energy_ev_per_atom": -0.002, "refractive_index": 5.148, "tauc_gap_ev": 0.667, "bulk_modulus_gpa": 18.969, "shear_modulus_gpa": 8.255, "hse06_gap_between_levels_at_gamma_ev": 1.062, "failures": ["It gave no response to a field. The electrons didn't reach self-consistency."], "structure_from_the_learned_potential": {"cubic_cell_side_angstrom": 15.023, "positions_angstrom": {"Sb": [[13.043, 1.72, 0.816], [14.709, 3.139, 9.318], [8.04, 14.249, 2.344], [10.481, 12.054, 14.537], [2.656, 6.635, 3.773], [11.799, 1.246, 4.337], [2.245, 13.74, 5.838], [3.3, 0.77, 10.711], [2.388, 2.855, 5.093], [6.307, 7.251, 14.728], [6.479, 9.963, 6.931], [9.727, 4.74, 4.853], [12.701, 10.171, 3.448], [5.529, 1.072, 7.565], [5.676, 5.369, 6.15], [2.28, 10.863, 2.557], [9.969, 1.6, 7.85], [8.504, 4.089, 13.174], [9.267, 11.626, 10.092], [5.007, 5.741, 11.149], [0.713, 12.238, 12.935], [12.99, 9.681, 7.685], [2.848, 8.798, 12.713], [6.888, 0.346, 13.765], [8.999, 8.976, 3.864], [12.133, 5.929, 11.031], [14.77, 7.054, 1.875], [10.103, 6.404, 1.327], [5.89, 12.747, 3.861], [13.435, 5.327, 3.893], [0.957, 7.12, 9.329], [10.422, 0.385, 11.216], [10.146, 12.544, 6.224], [2.237, 0.135, 1.94], [0.585, 2.269, 12.84], [5.033, 12.049, 11.665], [9.523, 6.234, 8.042], [13.505, 10.531, 12.091]], "Te": [[4.276, 0.335, 4.697], [13.485, 12.171, 1.155], [12.973, 2.747, 11.543], [5.704, 2.803, 12.27], [14.817, 7.916, 11.808], [6.937, 2.524, 9.774], [9.524, 1.489, 14.067], [6.172, 1.158, 1.413], [3.754, 14.348, 13.145], [14.516, 4.386, 14.751], [7.106, 12.727, 6.592], [4.349, 4.166, 3.521], [14.332, 2.299, 3.237], [9.582, 10.228, 12.542], [12.388, 8.271, 0.93], [13.263, 11.885, 5.875], [11.981, 3.115, 6.563], [13.453, 5.748, 8.494], [3.861, 8.188, 10.082], [7.416, 6.933, 12.131], [12.037, 13.728, 12.839], [0.84, 10.226, 14.967], [3.452, 11.256, 5.427], [1.825, 4.036, 1.207], [0.376, 8.959, 3.946], [11.651, 14.463, 8.668], [4.198, 13.898, 8.823], [1.629, 4.363, 10.966], [6.778, 6.706, 8.457], [10.021, 4.193, 10.068], [9.244, 9.293, 6.733], [13.457, 11.783, 9.617], [9.154, 0.15, 5.462], [8.768, 8.769, 0.573], [6.317, 9.875, 3.691], [10.554, 8.088, 9.942], [11.636, 14.279, 1.815], [3.972, 13.001, 1.219], [2.376, 11.318, 10.802], [0.111, 0.025, 14.884], [7.77, 3.184, 6.129], [12.02, 7.679, 5.136], [7.968, 14.021, 10.782], [11.065, 5.206, 14.012], [3.571, 3.158, 7.693], [3.601, 6.093, 13.625], [3.723, 7.57, 6.181], [0.755, 9.329, 7.565], [7.372, 6.345, 3.999], [10.191, 2.877, 2.653], [9.995, 11.674, 3.44], [0.536, 13.451, 3.55], [7.674, 12.669, 15.022], [7.345, 4.71, 0.7], [3.301, 2.297, 14.613], [6.863, 10.151, 9.876], [5.097, 10.228, 13.86], [0.574, 0.179, 10.63], [0.544, 5.172, 5.763], [3.693, 8.369, 1.716]]}}, "structure_relaxed_by_dft": {"cubic_cell_side_angstrom": 15.148, "positions_angstrom": {"Sb": [[13.309, 2.227, 0.595], [14.827, 3.077, 9.469], [8.083, 14.131, 2.13], [10.819, 12.394, 15.014], [2.555, 6.894, 3.761], [12.037, 1.272, 4.302], [2.329, 13.939, 6.121], [3.258, 0.828, 10.508], [2.41, 2.766, 5.139], [6.2, 7.44, 14.858], [6.461, 9.867, 7.04], [9.75, 4.728, 4.963], [12.68, 10.307, 3.352], [5.716, 1.192, 7.615], [5.676, 5.211, 6.087], [2.065, 11.075, 2.464], [10.071, 1.518, 7.819], [8.509, 4.35, 13.029], [9.513, 11.528, 10.239], [5.055, 5.86, 11.219], [0.82, 13.138, 11.841], [13.057, 9.599, 7.585], [2.831, 8.934, 12.858], [6.952, 0.427, 13.671], [9.161, 8.955, 4.06], [12.128, 5.749, 11.142], [14.684, 7.173, 1.873], [9.639, 6.346, 1.327], [5.789, 12.517, 4.226], [13.472, 5.37, 3.913], [0.683, 7.209, 9.816], [10.677, 0.42, 11.37], [10.914, 12.753, 6.903], [2.3, 0.192, 2.108], [1.047, 2.231, 13.116], [5.199, 12.221, 11.656], [9.562, 6.251, 8.028], [13.27, 10.675, 12.581]], "Te": [[4.348, 0.25, 4.794], [13.567, 12.339, 1.424], [13.266, 2.594, 11.754], [5.593, 2.814, 12.355], [14.429, 8.018, 12.225], [7.051, 2.28, 9.96], [9.498, 1.643, 13.869], [6.509, 1.15, 1.29], [3.356, 14.598, 12.98], [14.94, 4.38, 14.576], [7.237, 12.602, 6.697], [4.314, 4.069, 3.479], [14.463, 2.673, 3.133], [10.393, 10.202, 12.682], [12.203, 8.349, 1.16], [13.574, 11.977, 6.018], [12.106, 3.082, 6.543], [13.611, 5.653, 8.664], [3.792, 8.289, 10.239], [7.387, 7.182, 12.274], [12.288, 13.933, 13.074], [0.338, 10.76, 0.151], [3.483, 11.38, 5.559], [2.031, 4.35, 1.381], [0.364, 8.835, 4.049], [12.098, 14.681, 8.693], [4.585, 14.05, 8.874], [1.743, 4.273, 11.013], [6.766, 6.513, 8.485], [10.048, 4.074, 10.119], [9.227, 9.172, 6.911], [13.907, 11.71, 10.097], [9.623, 14.956, 5.566], [8.639, 8.882, 0.652], [6.386, 9.652, 3.989], [10.569, 7.947, 10.044], [10.86, 14.787, 1.627], [3.774, 13.113, 1.176], [2.675, 11.437, 10.489], [0.035, 0.125, 0.088], [7.835, 2.879, 5.904], [12.155, 7.764, 5.554], [8.316, 14.001, 10.803], [10.971, 5.447, 14.143], [3.587, 3.146, 7.735], [3.581, 6.246, 13.667], [3.803, 7.461, 6.227], [0.674, 9.055, 7.648], [7.44, 6.262, 4.041], [10.292, 2.876, 2.751], [10.139, 11.611, 3.58], [0.528, 13.947, 3.887], [7.879, 12.786, 14.795], [7.217, 4.787, 0.517], [3.384, 2.498, 14.898], [6.953, 10.274, 10.136], [5.053, 10.379, 13.911], [0.658, 15.043, 9.765], [0.59, 5.227, 5.679], [3.584, 8.8, 1.622]]}}, "run_times": ["melt and quench on a learned NEP in LAMMPS, and an anneal on PET-MAD-S 1.6, 6 runs (98 to 102 atoms): 1,410 to 1,587 s each on 4 vCPUs (AMD EPYC).", "r²SCAN+rVV10 relaxation in VASP, 6 runs (98 to 102 atoms): 662 to 2,867 s each on 16 vCPUs (AMD EPYC, Intel Xeon).", "r²SCAN response to a field in VASP, with no result, 3 runs: 54 to 8,787 s each on 16 vCPUs (AMD EPYC, Intel Xeon).", "r²SCAN+rVV10 elastic constants in VASP, 6 runs (98 to 102 atoms): 839 to 1,548 s each on 16 vCPUs (AMD EPYC, Intel Xeon).", "HSE06 levels in VASP, 4 runs (98 to 102 atoms): 148 to 190 s each on 16 vCPUs (AMD EPYC, Intel Xeon).", "r²SCAN optical spectrum in VASP, 4 runs (98 to 102 atoms): 566 to 1,087 s each on 16 vCPUs (AMD EPYC).", "r²SCAN response to a field in VASP (102 atoms): 5,180 s on 16 vCPUs (Intel Xeon)."]}